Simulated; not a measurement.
{"formula": "Ca2InSn", "space_group": "P4/mmm", "property": "optical response and colour of a metal", "method": {"name": "r²SCAN", "program": "dft", "known_error": "In our tests on 21 metals, its reflectance near 633 nm missed the measured one by 4 percentage points in the median, but by 19 to 28 in copper, TiN and AuAl₂, and in an earlier test by 38 in VN."}, "notes": ["The spectrum is that of independent particles, without local fields or spin–orbit coupling. The free electrons' damping isn't calculated, but taken as 0.1 eV. The transitions between bands are smeared by 0.1 eV, and their lifetimes, which would smooth peaks and dips, are left out.", "A reflectance is a flat surface's at normal incidence, and the colour is that of its mirror reflection in daylight. They and ε are means over polarisations. The film is free-standing and has that mean ε, and the sunlight is AM1.5G. The sphere is far smaller than the wavelength, and a value for a range is a mean over photon energy.", "The lowest plasmon is taken as the first energy at which ε₁ rises through zero with an ε₂ under 2, or under 5 if that zero is sharp. The strongest peak of energy loss can lie far higher. Over 8 eV ε₁ often grazes zero, so the plasmon can be many eV wide, and another zero could have counted. Its energy hasn't been tested against measurement."], "values": {"unscreened_plasma_energy_of_free_electrons_eV": 4.61, "least_unscreened_plasma_energy_over_polarisations_eV": 3.6, "polarisation_of_plasmon_and_onset": "across c", "lowest_plasmon_eV": 11.74, "interband_onset_eV": null, "reflectance_percent": {"450 nm": 44, "550 nm": 57, "633 nm": 64, "650 nm": 65}, "permittivity_at_633_nm": {"ε1": -9.5, "ε2": 12}, "interband_ε2": {"0.5 eV": 82, "0.75 eV": 37, "1 eV": 30, "1.25 eV": 24, "1.5 eV": 24, "2 eV": 11, "3 eV": 8.9, "5 eV": 6.4}, "plasmonic_quality_−ε1/ε2_at_633_nm": 0.78, "colour_CIELAB": {"L*": 80, "a*": 2, "b*": 12, "C*": 12}, "sunlight_absorbed_by_an_opaque_piece_percent": 38, "daylight_through_a_10_nm_film_percent": 39, "width_of_hyperbolic_range_eV": 0.0, "absorption_of_a_small_sphere_in_water_um2_per_um3": {"400 to 700 nm": 24, "700 to 1350 nm": 5.1}, "mean_interband_ε2_from_800_to_2500_nm": 34}, "structure": {"cell": {"a": 4.925, "c": 4.571}, "sites": [["Ca", "2e", 0, 0.5, 0.5], ["In", "1a", 0, 0, 0], ["Sn", "1c", 0.5, 0.5, 0]], "relaxed_in": "r²SCAN", "starting_structure": "a calculated one from the Alexandria database"}, "ground_state": {"method": "r²SCAN", "program": "dft", "energy_above_hull_meV_per_atom": 60, "magnetic_order": "none"}, "notes_on_the_results": {"notes": ["The free electrons' plasma energy is 4.61 eV (5.0 across c and 3.6 along c). The plasmon is given for light polarised across c, where the crystal conducts best. With the transitions between bands, the lowest plasmon lies at 11.74 eV, where that polarisation's ε₁ rises through zero and ε₂, with the free electrons' part, is 0.25.", "Up to 8 eV, the mean ε₂ of the transitions between bands has a local peak of 80 at 0.5 eV. For light polarised across c, the ε₂ of the transitions between bands is already over 1 at 0.3 eV, the lowest energy that is looked at, so no onset is given. A clear window, in which it stays under 1 just above the plasmon, is looked for only where the plasmon lies under 5 eV.", "At 633 nm, by axis, ε is −12 + 13i across c and −3.8 + 11i along c. Depending on the polarisation, it reflects 70% across c and 52% along c, a contrast of 18 points.", "The absorption of a small sphere of it in water has no strong, clear peak between 0.5 and 5 eV, but rises to 84 μm² per μm³ by 5 eV. The sphere's plasmon needs ε₁ near −3.5 and a small ε₂.", "From 2.36 eV to 4.26 eV, ε₁ is negative for one polarisation and positive for another, and that is the widest of several such stretches. But to count as hyperbolic it has to be larger in size than ε₂ in both, and no such range is 0.05 eV wide. Within that stretch it comes nearest at 3.24 eV, where ε is −4.0 + 8.5i across c and 3.1 + 9.1i along c.", "The remaining notes are on the crystal's structure and ground state.", "Another structure of this formula, one from Alexandria in space group P2_1/m, lies 43 meV per atom below the crystal."]}, "run_times": {"this_property": ["r²SCAN single point with independent-particle optics (4 atoms, 588 k-points, 294-point k-mesh for the optics, 65 bands, k·p interpolation between the k-points): 36 s on 4 vCPUs (Intel Xeon)."]}}